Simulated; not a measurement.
{"material": "amorphous SiO₂/largely crystalline HfO₂ with an oxide layer of 75% B and 25% Sn", "family": "dipole layers between amorphous silica and largely crystalline hafnia", "design": {"dopant": "Sn", "codopant": "B", "share": 75}, "added_cations_1e14_per_cm2": {"B": 5.44, "Sn": 1.81}, "method": "Learned potentials made this structure. NEP89 quenched the two films, and PET-MAD relaxed them, and then, with every mass set to 25 u, melted the middle of the stack at 5000 K, held it at 3200 K for 4.5 ps, cooled it to 1400 K in 9 ps and then to 100 K, and relaxed it. r²SCAN at 500 eV (PAW, Γ point, dipole correction) then relaxed it for up to 12 steps, towards 0.12 eV/Å. Atoms tagged 0 stayed where the potentials put them, and those tagged 2 moved as one body. The undoped stacks' and crystalline oxides' values were calculated beforehand in the DFT code, with the same PAW files. A threshold shift is the vacuum step of a blank, which is the same stack with a layer of HfO₂, less this stack's.", "check_against_measurements": "This method missed its check: for six elements, differences between mean shifts were 0.32 V off, where 0.25 was allowed and predicting no change gives 0.44. That supports a large change's direction, and not its size. The other quantities are unchecked. No measured shift was compared for B. No measured shift was compared for Sn.", "limits": "There is no silicon channel, gate metal or fixed charge, and the layer was put at the interface by hand. The potentials have no explicit long-range electrostatics. PET-MAD's energies favour large dipoles more than r²SCAN's do, so it probably exaggerates differences between layers. The slab's free faces can set its gap. The melt's height is fixed by an assumed volume for each oxide, which the added thickness mostly repeats.", "note": "This is one small glass. Its step scatters from glass to glass by 0.6 to 1.2 V, depending on the layer, so only the mean of many is a prediction. A state's shares are as the DFT code divides it among the atoms, and another division would give other shares.", "zero_of_the_shifts": "The blank only adds HfO₂ to HfO₂, which should shift nothing, yet its vacuum step lies 0.26 ± 0.05 V from that of the stack with no layer, for an unknown cause. So the zero of these shifts is unsure by about that much, and those from the blank were mostly more negative than the measured ones. This layer's mean shift is negative from the blank and positive from the stack with no layer, so the calculation doesn't show which way it moves a threshold.", "threshold_shift_of_all_cells_V": {"mean": -0.013, "standard_error": 0.08, "cells": 111, "mean_from_the_stack_with_no_layer": 0.24}, "r2SCAN": {"vacuum_step_hafnia_less_silica_eV": -0.772, "slab_gap_eV": 3.427, "highest_filled_state_shares": {"O": 0.95, "Si": 0.0, "Hf": 0.04, "B": 0.0, "Sn": 0.0}, "lowest_empty_state_shares": {"O": 0.54, "Si": 0.0, "Hf": 0.13, "B": 0.02, "Sn": 0.31}, "threshold_shift_V": -1.227, "largest_force_left_eV_per_angstrom": 0.073, "dopants": {"B": {"effective_coordination_number": 2.96, "oxygen_bond_angstrom": 1.369, "share_of_its_oxygens_on_Si": 0.19, "share_of_its_oxygens_on_Hf": 0.62}, "Sn": {"effective_coordination_number": 4.84, "oxygen_bond_angstrom": 2.017, "share_of_its_oxygens_on_Si": 0.0, "share_of_its_oxygens_on_Hf": 0.82}}, "Si_O_Si_bridges": 46, "oxygens_on_one_Si": 4, "O_O_bonds": 0}, "HSE06_on_that_structure": {"vacuum_step_hafnia_less_silica_eV": -0.853, "slab_gap_eV": 4.544}, "structure_from_the_learned_potentials": {"cell_angstrom": [10.5, 10.5, 29.0], "elements": "O O O O Si O O Si O O O Si O O Si O O Si O O O O O O O O O O Si O Si O Si O O Si O Si O O O O Si O Si O O Si O O Si Si Si O O Si O O O O O Si Si O Si Si O Si Si Si O O O O O O O O O O O Hf Hf O Hf Hf O O O O O O O O O O O O O Hf O Hf O Hf O O O Hf O O O O Hf O O O O O Hf O Hf O Hf Hf Hf Hf Hf Hf Hf Hf O O O Hf Hf O O Hf O O O Hf O Hf B Sn O Sn O O B O O O B O O O B O B B O O O", "tags": "101111010100111100110011010010011000100010010101010101110000000101001001112111112221212111222121222222121211122211112212112111112122122222221112111111111111111111111", "positions_angstrom": [[0.981, 1.992, 9.932], [8.316, 8.392, 5.538], [4.794, 3.954, 11.807], [2.064, 0.068, 12.485], [3.156, 0.648, 13.554], [8.856, 5.246, 12.968], [6.318, 6.711, 5.36], [5.052, 2.355, 11.693], [1.421, 1.264, 5.614], [6.686, 0.238, 10.151], [6.534, 1.057, 6.038], [5.37, 5.598, 6.051], [4.459, 9.409, 10.462], [4.5, 5.099, 9.588], [8.787, 8.918, 11.598], [9.473, 1.578, 13.908], [9.181, 1.003, 5.68], [1.27, 0.757, 8.91], [7.937, 10.11, 12.332], [9.015, 1.288, 10.782], [0.269, 9.429, 5.814], [5.67, 9.144, 5.846], [8.238, 7.547, 12.221], [3.311, 7.426, 9.218], [2.613, 5.385, 7.654], [6.781, 5.49, 11.217], [7.86, 4.992, 8.216], [8.038, 2.604, 7.396], [5.171, 5.35, 11.045], [3.978, 0.631, 5.814], [2.709, 4.539, 6.27], [9.164, 6.035, 10.312], [3.714, 7.974, 10.697], [3.137, 3.019, 6.568], [5.168, 0.045, 8.112], [8.206, 8.943, 8.438], [1.39, 9.983, 9.897], [0.126, 0.5, 6.197], [1.202, 4.577, 5.678], [2.591, 0.856, 7.984], [4.218, 1.627, 12.843], [9.595, 8.329, 7.86], [6.825, 8.054, 6.121], [4.568, 6.817, 11.482], [2.78, 1.459, 6.483], [4.573, 1.626, 10.289], [8.992, 4.563, 5.876], [8.242, 6.033, 11.659], [10.44, 6.802, 5.886], [6.654, 2.059, 11.95], [10.389, 5.257, 6.359], [1.392, 9.5, 11.459], [3.793, 6.082, 8.495], [10.371, 9.135, 11.858], [9.432, 3.602, 9.892], [7.564, 0.86, 11.348], [3.939, 5.173, 5.382], [8.042, 10.459, 7.873], [7.034, 8.044, 7.75], [0.086, 0.824, 7.809], [4.993, 6.322, 7.452], [9.786, 8.22, 6.244], [7.77, 4.099, 6.866], [8.417, 8.862, 10.022], [9.235, 4.966, 9.085], [5.142, 0.194, 9.713], [6.305, 4.276, 6.208], [5.329, 0.082, 6.489], [10.138, 2.44, 10.712], [7.97, 1.132, 6.761], [10.423, 5.112, 7.993], [2.35, 8.197, 11.529], [5.441, 3.236, 16.064], [9.985, 3.518, 19.968], [5.618, 7.083, 23.586], [4.842, 5.544, 17.979], [4.158, 3.157, 19.984], [6.553, 3.615, 19.768], [4.456, 0.186, 20.016], [5.163, 5.973, 14.836], [8.381, 1.831, 21.824], [1.661, 8.828, 23.212], [4.247, 0.08, 22.113], [8.093, 8.296, 17.253], [9.495, 3.581, 22.113], [6.131, 5.666, 19.525], [5.659, 5.326, 21.63], [0.07, 2.884, 12.214], [6.3, 8.007, 14.578], [8.104, 4.93, 18.739], [8.06, 7.077, 23.639], [2.809, 0.079, 23.637], [3.132, 5.33, 21.825], [0.63, 3.276, 17.496], [0.368, 7.081, 23.584], [1.361, 7.115, 19.766], [5.618, 3.579, 23.588], [0.411, 8.827, 21.628], [2.809, 3.579, 23.64], [1.66, 5.329, 23.212], [8.06, 0.078, 23.637], [6.913, 8.828, 23.214], [1.96, 4.774, 19.206], [1.661, 1.827, 23.213], [9.344, 7.116, 20.019], [0.409, 5.33, 21.626], [9.658, 10.433, 19.893], [8.428, 8.782, 19.145], [4.416, 6.974, 20.0], [3.132, 1.83, 21.824], [8.383, 8.828, 21.824], [8.38, 5.33, 21.822], [0.855, 4.707, 16.201], [8.039, 2.36, 18.652], [3.481, 2.958, 17.277], [2.978, 8.672, 18.696], [8.06, 3.58, 23.64], [5.659, 1.821, 21.631], [2.916, 6.557, 18.658], [0.408, 1.82, 21.628], [2.517, 2.831, 19.01], [6.904, 10.203, 19.358], [6.912, 1.827, 23.215], [5.141, 8.924, 19.279], [1.209, 9.177, 19.54], [10.434, 5.448, 19.492], [10.043, 1.702, 18.752], [5.565, 9.531, 15.528], [4.246, 3.58, 22.117], [5.994, 1.549, 19.543], [2.809, 7.079, 23.638], [5.66, 8.827, 21.63], [1.503, 1.038, 19.096], [9.497, 0.08, 22.111], [6.912, 5.329, 23.215], [3.132, 8.829, 21.823], [0.369, 3.581, 23.582], [4.247, 7.081, 22.114], [5.619, 0.08, 23.586], [0.368, 0.079, 23.584], [0.026, 6.066, 17.496], [9.001, 0.241, 15.322], [5.219, 8.915, 17.323], [9.497, 7.08, 22.111], [10.287, 2.536, 13.5], [4.249, 4.829, 16.116], [0.547, 3.281, 14.473], [9.75, 7.637, 16.472], [2.55, 5.866, 16.687], [9.9, 5.894, 15.067], [6.323, 6.669, 14.741], [7.573, 6.048, 14.836], [9.897, 8.985, 15.069], [6.792, 7.54, 19.469], [4.782, 2.493, 16.988], [9.656, 0.895, 17.005], [7.073, 0.23, 15.398], [0.002, 8.772, 18.082], [8.759, 5.737, 14.26], [5.296, 1.468, 17.684], [7.715, 3.641, 19.013], [1.922, 2.943, 14.583], [2.586, 4.052, 15.0], [3.939, 10.109, 14.482], [2.281, 1.665, 14.488]]}, "structure_after_r2SCAN": {"cell_angstrom": [10.5, 10.5, 29.0], "elements": "O O O O Si O O Si O O O Si O O Si O O Si O O O O O O O O O O Si O Si O Si O O Si O Si O O O O Si O Si O O Si O O Si Si Si O O Si O O O O O Si Si O Si Si O Si Si Si O O O O O O O O O O O Hf Hf O Hf Hf O O O O O O O O O O O O O Hf O Hf O Hf O O O Hf O O O O Hf O O O O O Hf O Hf O Hf Hf Hf Hf Hf Hf Hf Hf O O O Hf Hf O O Hf O O O Hf O Hf B Sn O Sn O O B O O O B O O O B O B B O O O", "tags": "101111010100111100110011010010011000100010010101010101110000000101001001112111112221212111222121222222121211122211112212112111112122122222221112111111111111111111111", "positions_angstrom": [[0.955, 1.972, 9.945], [8.316, 8.392, 5.538], [4.801, 3.967, 11.803], [1.856, 0.185, 12.371], [2.866, 0.835, 13.476], [8.494, 5.107, 12.867], [6.318, 6.711, 5.36], [4.985, 2.355, 11.691], [1.421, 1.264, 5.614], [6.656, 0.22, 10.165], [6.534, 1.057, 6.038], [5.37, 5.598, 6.051], [4.422, 9.42, 10.454], [4.412, 5.06, 9.579], [8.727, 8.877, 11.598], [8.883, 1.747, 13.653], [9.181, 1.003, 5.68], [1.27, 0.757, 8.91], [7.888, 10.077, 12.338], [8.955, 1.257, 10.746], [0.269, 9.429, 5.814], [5.67, 9.144, 5.846], [8.174, 7.498, 12.202], [3.308, 7.429, 9.215], [2.613, 5.385, 7.654], [6.702, 5.565, 10.963], [7.86, 4.992, 8.216], [8.038, 2.604, 7.396], [5.105, 5.351, 11.007], [3.978, 0.631, 5.814], [2.709, 4.539, 6.27], [9.175, 6.017, 10.316], [3.677, 7.99, 10.698], [3.137, 3.019, 6.568], [5.168, 0.045, 8.112], [8.206, 8.943, 8.438], [1.332, 9.944, 9.841], [0.126, 0.5, 6.197], [1.202, 4.577, 5.678], [2.591, 0.856, 7.984], [4.054, 1.676, 12.794], [9.595, 8.329, 7.86], [6.825, 8.054, 6.121], [4.502, 6.808, 11.478], [2.78, 1.459, 6.483], [4.548, 1.636, 10.267], [8.992, 4.563, 5.876], [8.126, 6.014, 11.561], [10.44, 6.802, 5.886], [6.567, 2.009, 11.982], [10.389, 5.257, 6.359], [1.313, 9.504, 11.413], [3.793, 6.082, 8.495], [10.314, 9.073, 11.824], [9.396, 3.568, 9.831], [7.519, 0.85, 11.369], [3.939, 5.173, 5.382], [8.042, 10.459, 7.873], [7.034, 8.044, 7.75], [0.086, 0.824, 7.809], [4.993, 6.322, 7.452], [9.786, 8.22, 6.244], [7.77, 4.099, 6.866], [8.365, 8.833, 10.022], [9.235, 4.966, 9.085], [5.121, 0.199, 9.713], [6.305, 4.276, 6.208], [5.329, 0.082, 6.489], [10.077, 2.41, 10.672], [7.97, 1.132, 6.761], [10.423, 5.112, 7.993], [2.323, 8.244, 11.539], [4.613, 3.444, 15.877], [9.02, 3.742, 19.748], [4.688, 7.292, 23.365], [4.01, 5.716, 17.802], [3.32, 3.36, 19.738], [5.801, 3.795, 19.657], [3.564, 0.401, 19.796], [4.429, 6.276, 14.717], [7.451, 2.04, 21.602], [0.731, 9.037, 22.991], [3.317, 0.288, 21.892], [7.236, 8.439, 17.016], [8.565, 3.79, 21.892], [5.299, 5.835, 19.332], [4.729, 5.535, 21.409], [-0.078, 2.886, 12.183], [5.876, 8.071, 14.362], [7.165, 5.135, 18.402], [7.13, 7.286, 23.417], [1.879, 0.288, 23.415], [2.202, 5.538, 21.603], [-0.177, 3.474, 17.358], [-0.562, 7.29, 23.363], [0.518, 7.319, 19.611], [4.688, 3.788, 23.366], [-0.519, 9.036, 21.406], [1.879, 3.788, 23.419], [0.73, 5.538, 22.991], [7.13, 0.287, 23.415], [5.983, 9.037, 22.992], [1.116, 4.956, 19.028], [0.731, 2.036, 22.991], [8.476, 7.298, 19.792], [-0.521, 5.538, 21.405], [8.743, 10.642, 19.673], [7.535, 8.965, 18.943], [3.54, 7.167, 19.789], [2.202, 2.039, 21.602], [7.453, 9.037, 21.602], [7.45, 5.539, 21.601], [0.129, 4.86, 16.041], [7.171, 2.568, 18.334], [2.613, 3.119, 17.038], [2.1, 8.867, 18.474], [7.13, 3.789, 23.418], [4.729, 2.03, 21.409], [2.051, 6.764, 18.47], [-0.522, 2.029, 21.407], [1.665, 3.001, 18.781], [6.02, 10.393, 19.148], [5.982, 2.036, 22.993], [4.261, 9.12, 19.105], [0.354, 9.372, 19.36], [9.608, 5.641, 19.302], [9.156, 1.897, 18.545], [5.082, 9.524, 15.428], [3.316, 3.789, 21.895], [5.131, 1.765, 19.342], [1.879, 7.288, 23.416], [4.73, 9.036, 21.408], [0.619, 1.235, 18.914], [8.567, 0.289, 21.89], [5.982, 5.538, 22.993], [2.202, 9.038, 21.602], [-0.561, 3.79, 23.361], [3.317, 7.29, 21.892], [4.689, 0.289, 23.364], [-0.562, 0.288, 23.363], [-0.684, 6.27, 17.321], [8.386, 0.389, 15.068], [4.451, 8.988, 17.166], [8.567, 7.289, 21.89], [9.849, 2.61, 13.393], [3.507, 5.081, 15.929], [-0.002, 3.275, 14.466], [8.959, 7.803, 16.339], [1.772, 6.053, 16.506], [9.05, 5.961, 15.022], [5.689, 6.739, 14.475], [6.758, 5.868, 14.308], [9.257, 9.101, 14.93], [5.927, 7.728, 19.304], [3.93, 2.684, 16.774], [8.93, 1.076, 16.769], [6.478, 0.348, 15.226], [-0.88, 8.961, 17.924], [8.078, 5.672, 14.072], [4.456, 1.676, 17.483], [6.864, 3.839, 18.757], [1.421, 3.147, 14.425], [1.934, 4.357, 14.74], [3.494, 10.256, 14.465], [1.958, 1.944, 14.255]]}, "run_times": ["melt and quench of 2 cells with the learned potential PET-MAD, 64 runs (165 atoms): 3,891 to 7,274 s each on 4 vCPUs (AMD EPYC).", "r²SCAN relaxation, 127 runs (165 atoms): 132 to 909 s each on 16 vCPUs (AMD EPYC, Intel Xeon).", "HSE06 single point, 4 runs (165 atoms): 714 to 772 s each on 16 vCPUs (Intel Xeon)."]}